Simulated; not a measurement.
{"formula": "ZnIn2Te4", "space_group": "P-42m", "property": "electric field gradients and quadrupole couplings", "method": {"name": "r²SCAN+rVV10", "program": "dft", "known_error": "In our tests on 74 crystals, 83 quadrupole couplings of various elements lay typically 10% from the measured ones, and within 25% four times in five, though small ones can be far off."}, "notes": ["The gradients are for atoms at rest. Vzz is the tensor's principal value of largest size. A coupling is the size of eQVzz/h, for the isotope's tabulated quadrupole moment Q (Stone, IAEA, INDC(NDS)-0833, 2021).", "Spin–orbit coupling is left out, which can move the gradients at and beside In and Te. In our tests it moved some heavy elements' by next to nothing, and Bi's in Bi₂Se₃ by over half.", "The remaining notes are on the crystal's structure and ground state.", "Without spin–orbit coupling, a narrow gap in r²SCAN+rVV10 of a compound of Sb, Te, Hg or Tl can be too wide as well as too narrow.", "With spin–orbit coupling a gap in r²SCAN+rVV10 is usually too narrow, so it needn't be nearer the real one than the gap without."], "values": {"sites": {"Zn": {"Vzz_1e21_V_per_m2": 0.78, "asymmetry": 0.0, "isotope": "67Zn", "quadrupole_coupling_size_MHz": 2.31, "highest_NQR_line_MHz": 0.692}, "In": {"Vzz_1e21_V_per_m2": -1.46, "asymmetry": 0.35, "Vzz_axis": "along c", "isotope": "115In", "quadrupole_coupling_size_MHz": 27.2, "highest_NQR_line_MHz": 4.49}, "Te": {"Vzz_1e21_V_per_m2": -26.8, "asymmetry": 0.4}}}, "structure": {"cell": {"a": 6.19, "c": 6.115}, "sites": [["Zn", "1a", 0, 0, 0], ["In", "2f", 0.5, 0, 0.5], ["Te", "4n", 0.2647, 0.2647, 0.2139]], "relaxed_in": "r²SCAN+rVV10", "starting_structure": "a calculated one from the Alexandria database"}, "ground_state": {"method": "r²SCAN+rVV10", "program": "dft", "energy_above_hull_meV_per_atom": 0, "magnetic_order": "none"}, "notes_on_the_results": {"notes": ["By Löwdin's projections, In's p orbital along the axis of Vzz holds 0.60 electrons, and the two across it 0.58 each on average. These counts move charge from anions to cations, so they compare only between sites with like neighbours, and to about 0.03 electron. In our tests an imbalance of under 0.2 electron followed the gradient poorly."]}, "run_times": {"this_property": ["r²SCAN+rVV10 single point with electric field gradients (7 atoms, 180 k-points): 18 s on 4 vCPUs (AMD EPYC).", "r²SCAN+rVV10 single point (7 atoms, 180 k-points): 23 s on 4 vCPUs (AMD EPYC).", "Together these used 2.7 vCPU-minutes."]}}